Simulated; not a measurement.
{"formula": "NaTlIn2Br8", "space_group": "R32", "property": "orbital make-up of the electronic states", "method": {"name": "r²SCAN+rVV10, with Löwdin's projections of the states", "program": "our DFT code", "known_error": "In our tests on 61 crystals, our DFT code and VASP agreed within 0.05 eV on a centre and 1 point on a share nine times in ten, but another choice of orbitals often changes a share by 10 to 60% of itself, and typically moves a centre by 0.1 eV, or by 0.3 for an early metal's d and 0.7 for a metal's p."}, "notes": ["Our DFT code projects the states on free atoms' orbitals, made orthogonal by Löwdin's method, and our own script averages over energy, so counts and shares are approximate.", "A shell's centre is the mean energy of the middle 80% of its filled states, over all its element's atoms, and its marks are the means around their 10% and 90% points. Its count includes its share of the bonds, so a formally empty shell has one too.", "Energies are from the valence-band top, and states are counted down to −17 eV. A shell may have gaps between its marks, so its centre is a mean and needn't be a level. Weight in a distant band can pull a mark far out, and the centre too.", "The shares of the highest filled and the lowest empty state are means over any states that are degenerate with them. Those within 0.3 eV can differ, since a flatter band nearby can outweigh that state.", "The rest of the states lies in shells that aren't named, such as most elements' outer s, or in no orbital, as between the atoms. Most metals' empty p shells aren't projected on, so their neighbours' counts and shares take in part of that weight.", "These states are calculated without spin–orbit coupling, which would split Br 4p, In 5p and Tl 6p.", "The remaining notes are on the crystal's structure and ground state.", "Without spin–orbit coupling, the gap in r²SCAN+rVV10 of a halide of Tl or Pb is typically about 10% too narrow.", "With spin–orbit coupling a gap in r²SCAN+rVV10 is usually too narrow, so it needn't be nearer the real one than the gap without."], "values": {"filled_shells": {"Tl 6s": {"electrons_per_atom": 2.0, "centre_eV": -3.65, "lower_mark_eV": -4.0, "upper_mark_eV": -1.2}, "Tl 6p": {"electrons_per_atom": 0.6, "centre_eV": null, "lower_mark_eV": null, "upper_mark_eV": -0.7}, "In 5s": {"electrons_per_atom": 0.9, "centre_eV": -5.76, "lower_mark_eV": -13.9, "upper_mark_eV": -4.5}, "In 5p": {"electrons_per_atom": 1.5, "centre_eV": null, "lower_mark_eV": null, "upper_mark_eV": -1.5}, "Br 4p": {"electrons_per_atom": 5.4, "centre_eV": -1.29, "lower_mark_eV": -3.1, "upper_mark_eV": -0.3}}, "shares_within_0.3_eV_of_the_valence_band_top_percent": {"Br 4p": 98, "the rest": 1}, "shares_within_0.3_eV_of_the_conduction_band_bottom_percent": {"In 5s": 40, "Br 4p": 33, "Tl 6p": 4, "In 5p": 1, "the rest": 21}, "shares_of_the_highest_filled_state_percent": {"Br 4p": 99, "the rest": 1}, "shares_of_the_lowest_empty_state_percent": {"In 5s": 42, "Br 4p": 31, "In 5p": 1, "the rest": 26}}, "structure": {"cell": {"a": 6.791, "c": 30.39}, "sites": [["Na", "3a", 0, 0, 0], ["Tl", "3b", 0, 0, 0.5], ["In", "6c", 0, 0, 0.2451], ["Br", "6c", 0, 0, 0.1625], ["Br", "18f", 0.0101, 0.3132, 0.6031]], "relaxed_in": "r²SCAN+rVV10", "starting_structure": "a calculated one from the Alexandria database"}, "ground_state": {"method": "r²SCAN+rVV10", "program": "our DFT code", "energy_above_hull_meV_per_atom": 62, "magnetic_order": "none"}, "notes_on_the_results": {"notes": ["Part of Tl 6p lies far down, among the s bands, which pull its lower mark down to −13.7 eV, and can pull its centre too, which comes out at −2.98 eV, so neither is given as a value.", "Part of In 5p lies far down, among the s bands, which pull its lower mark down to −14.1 eV, and can pull its centre too, which comes out at −5.54 eV, so neither is given as a value."]}, "run_times": {"this_property": ["Our DFT code, r²SCAN+rVV10 single point with density of states (12 atoms, 5×5×5 k-mesh, 10×10×10 k-mesh for the density of states): 83 s on 16 vCPUs (Intel Xeon)."]}}